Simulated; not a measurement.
{"formula": "MgMnTiS4", "space_group": "Imma", "property": "a calculation that gave no result", "of": {"calculation": "magnetocrystalline anisotropy", "settings": {"functional": "r2SCAN", "self-consistent": false}}, "method": {"name": "magnetocrystalline anisotropy, for the crystal as relaxed in r²SCAN", "program": "dft"}, "notes": ["The remaining notes are on the crystal's structure and ground state.", "Without a U, r²SCAN can turn an insulating sulfide or selenide with moments into a metal, as r²SCAN did GaV₄S₈ in our tests, though most such metals had no gap in HSE06 either.", "r²SCAN can give a metal moments that are too large, or that the real one lacks, and can choose the wrong order."], "caution": "The crystal's structure or ground state is in some doubt; see the notes after the results.", "structure": {"cell": {"a": 7.204, "b": 7.275, "c": 10.691}, "sites": [["Mg", "4e", 0, 0.25, 0.6147], ["Mn", "4a", 0, 0, 0], ["Ti", "4c", 0.25, 0.25, 0.25], ["S", "8h", 0, 0.0188, 0.247], ["S", "8i", 0.2317, 0.25, 0.0208]], "relaxed_in": "r²SCAN", "starting_structure": "a calculated one from the Materials Project"}, "ground_state": {"method": "r²SCAN", "program": "dft", "energy_above_hull_meV_per_atom": 67, "magnetic_order": "ferromagnetic", "kind_of_order_is_decided_in_this_method": false}, "notes_on_the_results": {"notes": ["The anisotropy is not settled, since the spins' response to spin–orbit coupling comes out unstable. An unstable response may be the method's fault, or the calculated collinear order may be no minimum.", "The remaining notes are on the crystal's structure and ground state.", "The magnetic order is undecided, since the lowest states are too close to rank with confidence."]}, "run_times": {"this_calculation": ["r²SCAN single point with force-theorem magnetic anisotropy, stopped by an error, 3 runs (14 atoms, 5×5×5 k-mesh, spin-polarised): 36 to 66 s each on 16 vCPUs (AMD EPYC), summing to 2.4 min."]}}